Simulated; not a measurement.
{"formula": "Be2SeS", "space_group": "I-42d", "property": "point defect", "of": {"defect": "interstitial H"}, "method": {"name": "HSE06 supercell at one k-point, with the atoms held where r²SCAN left them after a search in PBEsol, and corrected for its size", "program": "VASP 6.6.1, with our DFT code for the band gap and the permittivities, and pydefect 0.10.1 for the correction", "known_error": "Hydrogen's levels were 0.09 eV from measured ones on average in eight semiconductors, though in wide gaps it came out deep where a shallow state is also seen."}, "notes": ["Charges from +1 to −1 were calculated, in a supercell of 64 atoms whose images lie 10.0 Å apart. There, at one mean-value k-point, away from Γ, VASP relaxed ten defect structures with PBEsol, and then, with r²SCAN, the best at each charge that the defect held. A relaxation stops, often at its first step in the second functional, once it is predicted to gain under 4 meV more in the first or 8 meV in the second, and that gain is counted. One that runs out of steps may have up to 50 meV left. The size correction (after Kumagai and Oba) uses a static permittivity of 7.3.", "Only its likeliest places were calculated, so a lower one may have been missed. Only the nearest neighbours are listed, so longer bonds may be left out.", "The remaining notes are on the crystal's structure and ground state.", "The gap in r²SCAN is typically 20 to 30% too narrow, by our tests."], "caution": "Some of these results are doubtful; see the notes after them.", "values": {"host_band_gap_eV": 3.7, "stable_charges": [1, -1], "transition_levels": [{"charges": "+1/-1", "above_valence_band_eV": 1.89, "below_conduction_band_eV": 1.8}]}, "structure": {"cell": {"a": 5.015, "c": 10.022}, "sites": [["Be", "8d", 0.268, 0.25, 0.125], ["Se", "4a", 0, 0, 0], ["S", "4b", 0, 0, 0.5]], "relaxed_in": "r²SCAN", "starting_structure": "a calculated one from the Alexandria database"}, "ground_state": {"method": "r²SCAN", "program": "our DFT code", "energy_above_hull_meV_per_atom": 10, "magnetic_order": "none"}, "notes_on_the_results": {"notes": ["VASP then ran HSE06 on three of the defect's structures and on the perfect cell, with the atoms held. Those are the states that were stable in r²SCAN or might become so, and the hybrid hasn't tested any other charge. The valence-band top is the perfect cell's highest level, moved by r²SCAN's step from its k-point to the true top, and the gap of 3.7 eV is HSE06's by our DFT code.", "As the Fermi level rises through the gap, the defect's charge goes from +1 to −1. (+1/−1) lies 1.89 eV above the valence-band top and 1.80 eV below the conduction-band bottom. It takes more than one electron at once (negative U), and there the charge 0 lies 0.55 eV higher.", "Counting from the valence-band top, the study from r²SCAN's energies, in the same gap, has (+1/−1) at 1.90 eV.", "At a charge of +1, it has 1 S at 1.35 Å, and one Be atom has moved 0.8 Å away from it. At a charge of −1, it has 2 Be at 1.43 Å.", "HSE06 often makes so wide a gap too narrow, by a few tenths of an eV or, in the widest, by over 2 eV, so levels may lie further from one edge or both than is given, and one just inside the true gap may be missed."]}, "run_times": {"this_property": ["Our DFT code, r²SCAN single point (8 atoms, 75 k-points): 5 s on 4 vCPUs (Intel Xeon).", "Our DFT code, HSE06 single point with band energies (8 atoms, 75 k-points, bands at 1 k-point): 10 s on 16 vCPUs (AMD EPYC).", "Our DFT code, r²SCAN single point with band energies (8 atoms, 147 k-points, bands at 4 k-points): 6 s on 4 vCPUs (Intel Xeon).", "Our DFT code, r²SCAN DFPT Γ-point phonons, permittivity and Born charges with their ground state (8 atoms, 75 k-points, further k-points of its own for the field's response): 25 s on 4 vCPUs (AMD EPYC).", "pydefect, finite-size charge corrections, 12 runs: 1 to 3 s each on 4 vCPUs, summing to 25 s.", "Its runs, timed or not, include those on the perfect crystal, and the semilocal search for the defect's structures."]}}